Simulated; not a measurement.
{"formula": "C16H11FeNO5S2", "space_group": "P-1", "property": "Bader charges", "method": {"name": "r²SCAN+rVV10, with Bader's analysis of the density", "program": "our DFT code", "known_error": "In our tests on over 100 crystals, our DFT code's and VASP's mean charges of an element differed by 0.01 e in the median, and by about 0.3 e at most, in perchlorates, where our DFT code's match a calculation with all the electrons."}, "notes": ["Sites are numbered by element in the order of the structure's list, and are given only where an element's atoms differ by 0.05 e or more.", "A Bader charge is not an oxidation state: in a salt it's usually smaller, and in an alloy it also counts how the atoms share the space.", "Our own script averages the atoms' charges, and gives any maximum of the density on a bond between two like atoms of a non-metal or metalloid to those atoms.", "The remaining notes are on the crystal's structure and ground state.", "In a crystal of molecules, the gap in r²SCAN+rVV10 was typically 35 to 45% narrower than by G₀W₀ in our tests."], "values": {"mean_charges_e": {"N": -1.3, "H": 0.08, "Fe": 0.85, "C": 0.32, "O": -1.19, "S": 0.18}, "charges_of_unlike_sites_e": {"H1": 0.12, "H2": 0.06, "H3": 0.05, "H4": 0.08, "H5": 0.1, "H6": 0.08, "H7": 0.07, "H8": 0.08, "H9": 0.06, "H10": 0.07, "H11": 0.07, "C1": -0.14, "C2": 0.55, "C3": 0.55, "C4": -0.03, "C5": -0.17, "C6": 1.05, "C7": -0.04, "C8": -0.04, "C9": 0.99, "C10": 0.99, "C11": 1.05, "C12": 0.01, "C13": -0.08, "C14": 1.0, "C15": -0.4, "C16": -0.09, "S1": 0.22, "S2": 0.15}, "mean_basin_volumes_Å3": {"N": 15.7, "H": 6.1, "Fe": 9.4, "C": 9.9, "O": 18.8, "S": 25.5}}, "structure": {"cell": {"a": 7.203, "b": 9.912, "c": 11.826, "alpha": 82.67, "beta": 75.53, "gamma": 84.56}, "sites": [["N", "2i", 0.0762, 0.397, 0.2373], ["H", "2i", 0.0267, 0.8766, 0.5694], ["H", "2i", 0.0697, 0.2873, 0.6869], ["H", "2i", 0.1339, 0.5892, 0.1535], ["H", "2i", 0.1893, 0.1656, 0.1706], ["H", "2i", 0.2108, 0.6777, 0.4939], ["H", "2i", 0.1949, 0.3642, 0.9251], ["H", "2i", 0.2519, 0.4224, 0.5052], ["H", "2i", 0.2953, 0.4812, 0.9915], ["H", "2i", 0.3175, 0.9776, 0.0766], ["H", "2i", 0.3432, 0.5208, 0.759], ["H", "2i", 0.4489, 0.4738, 0.1862], ["Fe", "2i", 0.1726, 0.9067, 0.7519], ["C", "2i", -0.0031, 0.8256, 0.6584], ["C", "2i", 0.0196, 0.6757, 0.6653], ["C", "2i", 0.0539, 0.5326, 0.2328], ["C", "2i", 0.0619, 0.3975, 0.678], ["C", "2i", 0.1187, 0.1046, 0.2499], ["C", "2i", 0.1275, 0.7746, 0.8713], ["C", "2i", 0.1396, 0.6139, 0.571], ["C", "2i", 0.1615, 0.473, 0.5777], ["C", "2i", 0.1621, 0.0284, 0.8509], ["C", "2i", 0.2119, 0.966, 0.2664], ["C", "2i", 0.2225, 0.0351, 0.6277], ["C", "2i", 0.3177, 0.9137, 0.1582], ["C", "2i", 0.3275, 0.4056, 0.929], ["C", "2i", 0.4041, 0.8255, 0.7034], ["C", "2i", 0.4161, 0.7893, 0.1526], ["C", "2i", 0.4382, 0.4624, 0.809], ["O", "2i", 0.1056, 0.6916, 0.9489], ["O", "2i", 0.1518, 0.1074, 0.9156], ["O", "2i", 0.2012, 0.9015, 0.3646], ["O", "2i", 0.2635, 0.1156, 0.5496], ["O", "2i", 0.4496, 0.2333, 0.3228], ["S", "2i", 0.4506, 0.6798, 0.2734], ["S", "2i", 0.4797, 0.2699, 0.9832]], "relaxed_in": "r²SCAN+rVV10", "starting_structure": "a measured one from the Crystallography Open Database"}, "ground_state": {"method": "r²SCAN+rVV10", "program": "our DFT code", "energy_above_hull_meV_per_atom": 314, "magnetic_order": "none"}, "notes_on_the_results": {"notes": ["The basins leave out 2% of the cell, where the density is under 0.001 electrons per bohr³.", "The remaining notes are on the crystal's structure and ground state.", "Its volume ends 8% smaller than in the measured structure from which it began. The calculation leaves out thermal and zero-point expansion."]}, "run_times": {"this_property": ["Our DFT code, r²SCAN+rVV10 single point with Bader charges (72 atoms, 60 k-points): 56 s on 16 vCPUs (Intel Xeon)."]}}